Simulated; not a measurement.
{"material": "amorphous Si₀.₆Sc₀.₄O₁.₈ on Si₃Ge", "family": "amorphous insulators on silicon, germanium and other cubic channels", "design": {"channel": "Si3Ge", "host": "Si", "guest": "Sc", "share": 0.4, "nitrogen": 0}, "what": "one cell of amorphous Si₀.₆Sc₀.₄O₁.₈", "formula": "Sc16O72Si24", "method": "Quenched from the melt with the learned potential PET-MAD, which also gave the vibrations, and relaxed with its cell in r²SCAN (our DFT code). The gap with vibrations is from one snapshot, so its difference from the gap at rest is noisy. A gap is at Γ. It passes over one filled level for every 20 anions, and up to as many empty ones that are spread over fewer than ten atoms. The optical permittivity is from r²SCAN in VASP.", "check_against_measurements": {"summary": "This method failed its check, against internal photoemission from one group on 12 channels and photoemission from seven groups on silicon. Between channels, a change in the insulator's conduction edge over the channel's valence edge was 0.68 eV off (root mean square), where 0.5 was allowed and predicting no change gives 0.70. A change of insulator was 0.69 eV off for electrons, against 0.64, and 0.87 for holes, against 0.92. Without silica, both were about twice as far off as predicting no change. Against internal photoemission, the conduction edges of insulators other than silica lay 0.5 eV too low on silicon, on average, and 0.5 eV too high on germanium. Barriers for holes were 0.7 eV too high on average, and Al₂O₃'s and HfO₂'s on silicon 0.9 to 2.3 eV too high. Nine of the alloy channels weren't compared, SiGe among them. The channel's gap, which the barrier for electrons subtracts, is unchecked, as are the density, the permittivity and the bonds.", "properties": {}}, "caveats": ["By our own rule, a cell is partly crystallised if its cations' strongest Bragg peak is over half a perfect crystal's. Glassy ones have 0.15 to 0.4 of it, and some lie between.", "The hybrid's gaps of these glasses can miss those of real films by about 2 eV either way. Silica's is 9.9 eV against a measured 8.9 (Afanas'ev and Stesmans, 2000)."], "quench_ps": 14.4, "partly_crystallised": false, "density_g_cm3": 2.655, "optical_permittivity_zz": 2.722, "gap_ev": {"r2scan": 4.916, "hse06": 6.346, "dielectric_dependent_pbe0": 8.415, "dielectric_dependent_pbe0_with_vibrations": 8.061}, "cations": {"Sc": {"anions_around": 5.562, "median_bond_angstrom": 2.118}, "Si": {"anions_around": 4.042, "median_bond_angstrom": 1.626}}, "largest_force_left_ev_angstrom": 0.054, "structure_from_learned_potential": {"lattice_angstrom": [[11.671, 0.0, 0.0], [0.0, 11.671, 0.0], [0.0, 0.0, 11.671]], "sites_fractional": [["Si", 0.0049, 0.4988, 0.8714], ["Sc", 0.0463, 0.2126, 0.1436], ["O", 0.3223, 0.3745, 0.3546], ["Si", 0.6814, 0.6073, 0.5817], ["O", 0.0079, 0.6131, 0.7929], ["O", 0.3935, 0.5573, 0.7164], ["Si", 0.3388, 0.1148, 0.7239], ["Si", 0.0538, 0.906, 0.386], ["Si", 0.8886, 0.2967, 0.9165], ["O", 0.6427, 0.977, 0.9195], ["Si", 0.1563, 0.666, 0.3076], ["O", 0.8428, 0.9143, 0.0873], ["O", 0.2417, 0.8917, 0.0065], ["O", 0.5872, 0.565, 0.2863], ["O", 0.3067, 0.1684, 0.3648], ["O", 0.2947, 0.6637, 0.2701], ["O", 0.442, 0.0249, 0.0792], ["O", 0.0213, 0.9006, 0.5176], ["O", 0.4607, 0.7441, 0.1133], ["Si", 0.4226, 0.6252, 0.6028], ["O", 0.7722, 0.9571, 0.5049], ["O", 0.3651, 0.3277, 0.9284], ["O", 0.1563, 0.6492, 0.6284], ["Si", 0.3951, 0.2644, 0.285], ["O", 0.8856, 0.6751, 0.1206], ["Si", 0.1021, 0.7056, 0.7438], ["O", 0.0651, 0.7509, 0.0107], ["O", 0.6318, 0.4273, 0.124], ["O", 0.0334, 0.2409, 0.3111], ["O", 0.206, 0.7316, 0.8351], ["O", 0.7537, 0.8905, 0.7174], ["Si", 0.3555, 0.6592, 0.1399], ["Si", 0.8152, 0.0768, 0.5618], ["Sc", 0.3476, 0.1702, 0.998], ["O", 0.0824, 0.2104, 0.5367], ["O", 0.493, 0.1571, 0.2674], ["Si", 0.1963, 0.7654, 0.9686], ["Si", 0.9373, 0.9688, 0.1687], ["O", 0.7273, 0.5847, 0.9903], ["Sc", 0.5829, 0.2617, 0.6238], ["Sc", 0.7754, 0.0642, 0.0178], ["Si", 0.2846, 0.0285, 0.3468], ["O", 0.5882, 0.3615, 0.7638], ["O", 0.1353, 0.5812, 0.4141], ["O", 0.0851, 0.6187, 0.2006], ["O", 0.1525, 0.0118, 0.4001], ["Sc", 0.1157, 0.2947, 0.7042], ["O", 0.9146, 0.1055, 0.1425], ["O", 0.9453, 0.9374, 0.3052], ["Si", 0.0146, 0.6441, 0.0847], ["Sc", 0.4222, 0.5155, 0.3441], ["O", 0.5771, 0.9138, 0.6115], ["O", 0.1216, 0.7952, 0.3376], ["O", 0.4445, 0.3149, 0.5484], ["Sc", 0.4353, 0.4241, 0.8082], ["Sc", 0.6219, 0.015, 0.7541], ["O", 0.9216, 0.0527, 0.6555], ["Sc", 0.1034, 0.0286, 0.5907], ["Si", 0.9823, 0.2429, 0.4381], ["O", 0.9868, 0.2941, 0.012], ["Sc", 0.2902, 0.2951, 0.5073], ["O", 0.8368, 0.7558, 0.9108], ["O", 0.2804, 0.2387, 0.6884], ["O", 0.0984, 0.1119, 0.7536], ["O", 0.7157, 0.7381, 0.5461], ["O", 0.3977, 0.7591, 0.6055], ["O", 0.186, 0.1177, 0.0652], ["O", 0.9345, 0.2434, 0.7898], ["O", 0.0258, 0.5324, 0.0041], ["O", 0.7041, 0.3189, 0.5278], ["Si", 0.9632, 0.1078, 0.7793], ["Sc", 0.5655, 0.899, 0.0575], ["O", 0.7764, 0.2273, 0.9496], ["O", 0.7495, 0.3994, 0.3229], ["O", 0.4114, 0.5314, 0.1511], ["O", 0.331, 0.0852, 0.8557], ["O", 0.3459, 0.2809, 0.1554], ["Si", 0.1955, 0.9835, 0.1023], ["O", 0.2781, 0.0183, 0.6368], ["Sc", 0.4107, 0.919, 0.5712], ["Sc", 0.5847, 0.6023, 0.0935], ["O", 0.5306, 0.2167, 0.0466], ["Sc", 0.6853, 0.4877, 0.8513], ["O", 0.4771, 0.1059, 0.6892], ["Sc", 0.4672, 0.3781, 0.0605], ["O", 0.1793, 0.4219, 0.5773], ["O", 0.0963, 0.4108, 0.8202], ["O", 0.3753, 0.9534, 0.4147], ["O", 0.6726, 0.7619, 0.0857], ["Si", 0.7867, 0.7072, 0.0267], ["O", 0.0685, 0.9423, 0.1319], ["O", 0.0365, 0.8254, 0.7307], ["Si", 0.7066, 0.8668, 0.5882], ["O", 0.5141, 0.3643, 0.3011], ["O", 0.6477, 0.0371, 0.1418], ["O", 0.7122, 0.1226, 0.6459], ["O", 0.9216, 0.3659, 0.4677], ["Si", 0.6318, 0.4338, 0.2612], ["O", 0.878, 0.1493, 0.4626], ["O", 0.692, 0.5849, 0.7168], ["Sc", 0.8938, 0.8658, 0.811], ["O", 0.9078, 0.0298, 0.8779], ["O", 0.5457, 0.5907, 0.5415], ["Si", 0.7862, 0.4018, 0.4591], ["O", 0.8737, 0.4335, 0.8717], ["O", 0.7689, 0.5315, 0.5061], ["O", 0.2719, 0.9799, 0.2183], ["Si", 0.532, 0.1152, 0.1412], ["O", 0.2645, 0.6666, 0.0382], ["O", 0.525, 0.5027, 0.9375], ["Si", 0.1946, 0.5531, 0.5368], ["O", 0.3331, 0.5717, 0.5014]]}, "structure_after_r2scan": {"lattice_angstrom": [[11.744, 0.033, -0.092], [0.033, 11.703, -0.067], [-0.092, -0.067, 11.582]], "sites_fractional": [["Si", 0.0018, 0.4964, 0.8691], ["Sc", 0.0451, 0.2116, 0.1442], ["O", 0.3288, 0.3752, 0.3576], ["Si", 0.6773, 0.6076, 0.5803], ["O", 0.004, 0.6082, 0.7884], ["O", 0.3967, 0.5586, 0.7187], ["Si", 0.3414, 0.1138, 0.7239], ["Si", 0.0583, 0.9065, 0.3848], ["Si", 0.8867, 0.2957, 0.9151], ["O", 0.6425, 0.9776, 0.9202], ["Si", 0.159, 0.6659, 0.307], ["O", 0.844, 0.9156, 0.083], ["O", 0.2381, 0.893, 0.0014], ["O", 0.5897, 0.5643, 0.2906], ["O", 0.3078, 0.1698, 0.3641], ["O", 0.2968, 0.6641, 0.2724], ["O", 0.4439, 0.0267, 0.081], ["O", 0.0272, 0.9022, 0.5172], ["O", 0.4619, 0.7451, 0.1171], ["Si", 0.4218, 0.6231, 0.603], ["O", 0.7715, 0.9544, 0.5032], ["O", 0.3703, 0.3268, 0.9269], ["O", 0.1527, 0.6462, 0.6268], ["Si", 0.3964, 0.2653, 0.2854], ["O", 0.8871, 0.6798, 0.1205], ["Si", 0.0966, 0.701, 0.7424], ["O", 0.064, 0.7516, 0.0088], ["O", 0.6336, 0.4295, 0.1236], ["O", 0.0295, 0.2392, 0.3136], ["O", 0.2019, 0.7263, 0.8341], ["O", 0.7524, 0.8912, 0.7166], ["Si", 0.3574, 0.6613, 0.1421], ["Si", 0.8146, 0.0745, 0.5609], ["Sc", 0.3485, 0.1718, 0.9991], ["O", 0.0762, 0.207, 0.5395], ["O", 0.494, 0.1583, 0.2709], ["Si", 0.1943, 0.7651, 0.9675], ["Si", 0.9384, 0.9695, 0.1665], ["O", 0.7283, 0.5843, 0.9941], ["Sc", 0.5866, 0.2626, 0.6278], ["Sc", 0.7739, 0.0667, 0.0188], ["Si", 0.2848, 0.0306, 0.3449], ["O", 0.5926, 0.3618, 0.769], ["O", 0.1361, 0.5791, 0.4106], ["O", 0.0876, 0.6203, 0.1978], ["O", 0.1549, 0.0131, 0.3982], ["Sc", 0.115, 0.2916, 0.7034], ["O", 0.9139, 0.1059, 0.1428], ["O", 0.9493, 0.9363, 0.3029], ["Si", 0.014, 0.6462, 0.0828], ["Sc", 0.427, 0.517, 0.3461], ["O", 0.5765, 0.9167, 0.6083], ["O", 0.1266, 0.7954, 0.3382], ["O", 0.4462, 0.3219, 0.5604], ["Sc", 0.4388, 0.4234, 0.8076], ["Sc", 0.623, 0.016, 0.7537], ["O", 0.922, 0.0509, 0.6538], ["Sc", 0.1062, 0.0305, 0.5917], ["Si", 0.9772, 0.2408, 0.4402], ["O", 0.985, 0.2936, 0.0123], ["Sc", 0.2954, 0.2977, 0.5106], ["O", 0.8324, 0.7516, 0.9075], ["O", 0.2782, 0.2342, 0.686], ["O", 0.0975, 0.1105, 0.7564], ["O", 0.7081, 0.7379, 0.5433], ["O", 0.3992, 0.7572, 0.6039], ["O", 0.185, 0.1198, 0.0619], ["O", 0.9318, 0.2411, 0.7885], ["O", 0.0226, 0.5336, 0.0022], ["O", 0.7035, 0.3219, 0.5316], ["Si", 0.9627, 0.1062, 0.7794], ["Sc", 0.5669, 0.9006, 0.0587], ["O", 0.7756, 0.2275, 0.9484], ["O", 0.7495, 0.3953, 0.3246], ["O", 0.4137, 0.5338, 0.1523], ["O", 0.3333, 0.0842, 0.856], ["O", 0.3466, 0.2818, 0.1548], ["Si", 0.194, 0.9861, 0.0977], ["O", 0.2812, 0.0163, 0.6361], ["Sc", 0.4105, 0.9164, 0.5683], ["Sc", 0.5857, 0.6036, 0.0931], ["O", 0.5333, 0.2174, 0.0512], ["Sc", 0.6854, 0.4898, 0.8516], ["O", 0.4787, 0.109, 0.691], ["Sc", 0.4694, 0.379, 0.0628], ["O", 0.1795, 0.4199, 0.5761], ["O", 0.0934, 0.4075, 0.8205], ["O", 0.3768, 0.955, 0.4113], ["O", 0.6726, 0.7638, 0.084], ["Si", 0.7862, 0.7084, 0.0264], ["O", 0.0684, 0.9461, 0.1282], ["O", 0.0299, 0.8202, 0.7313], ["Si", 0.7044, 0.8669, 0.586], ["O", 0.5158, 0.3657, 0.2972], ["O", 0.6492, 0.0375, 0.145], ["O", 0.713, 0.1214, 0.6453], ["O", 0.9195, 0.3645, 0.4738], ["Si", 0.6336, 0.434, 0.2617], ["O", 0.873, 0.1485, 0.4614], ["O", 0.6871, 0.5879, 0.7167], ["Sc", 0.8923, 0.8646, 0.8143], ["O", 0.9074, 0.0304, 0.878], ["O", 0.5422, 0.5873, 0.538], ["Si", 0.7853, 0.4018, 0.4623], ["O", 0.8719, 0.4316, 0.8694], ["O", 0.7671, 0.5323, 0.5071], ["O", 0.2715, 0.9827, 0.2145], ["Si", 0.5341, 0.1159, 0.1446], ["O", 0.2649, 0.6703, 0.0403], ["O", 0.5253, 0.5046, 0.9391], ["Si", 0.1934, 0.5504, 0.5354], ["O", 0.3311, 0.5684, 0.503]]}, "run_times": ["r²SCAN and HSE06 on the channel's crystal in our DFT code (8 atoms): 120 s on 16 vCPUs (Intel Xeon).", "melt, quench and vibrations of the glass with PET-MAD, 6 runs (112 atoms): 978 to 3,005 s each on 4 vCPUs (AMD EPYC, Intel Xeon).", "r²SCAN relaxation of the glass in our DFT code, 6 runs (112 atoms): 117 to 459 s each on 16 vCPUs (AMD EPYC).", "levels of the glass in our DFT code, once with HSE06 and twice with dielectric-dependent PBE0, 6 runs (112 atoms): 226 to 379 s each on 16 vCPUs (AMD EPYC, Intel Xeon).", "melt and quench of the insulator on the channel with PET-MAD, 10 runs (230 atoms): 739 to 1,577 s each on 16 vCPUs (AMD EPYC, Intel Xeon).", "r²SCAN relaxation of the stack in our DFT code, 10 runs (230 atoms): 139 to 426 s each on 16 vCPUs (AMD EPYC, Intel Xeon)."]}